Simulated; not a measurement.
{"formula": "Mn3Sn", "space_group": "P6_3/mmc", "property": "relaxed structure and ground state", "method": {"name": "PBE0", "program": "dft", "in_general": "The crystal is relaxed with density functional theory in a plane-wave PAW code, using PBE0, a hybrid functional with a quarter of exact exchange, with spin. DFT starts from a learned potential's guess (PET-MAD or PET-OMat) where that lies near the starting structure, and from the starting structure too where the guess goes far. A few collinear magnetic orders are tried wherever a moment survives, and the relaxation keeps the starting symmetry unless such an order lowers it. All this is at 0 K, for perfectly ordered crystals, without zero-point energy, spin–orbit coupling, a Hubbard U or long-range dispersion forces. Here r²SCAN relaxes each crystal first and searches its magnetic orders. PBE0 then relaxes it again on a coarser k-mesh, and its energy is corrected to the usual mesh by the change that r²SCAN shows between the two. In HSE06, where we tested it, that leaves an error of about 2 meV per atom in an insulator, and up to 20 in a metal. Where both functionals give a crystal no moments and a gap of over 0.15 eV, and r²SCAN shows that the coarser mesh displaces its structure, that is corrected in the same way.", "caveats": ["In a magnetic alloy or element, PBE0 has several states of the d orbitals, and one of lower symmetry may lie below this one. In our tests in HSE06 one did in four of eight such metals, by 0.04 to 0.21 eV per atom. Opposed spins can themselves lower the symmetry and reach such a state, so the difference between the two orders may be off by as much.", "Real crystals have a little extra Mn on the Sn sites. This is the ideal Mn₃Sn."]}, "notes": ["In a magnetic alloy or element, PBE0 has several states of the d orbitals, and one of lower symmetry may lie below this one. In our tests in HSE06 one did in four of eight such metals, by 0.04 to 0.21 eV per atom. Opposed spins can themselves lower the symmetry and reach such a state, so the difference between the two orders may be off by as much.", "PBE0 began from r²SCAN's result, and ran on a coarser k-mesh. Its energy is corrected to the usual mesh by the change that r²SCAN shows between the two, which in a metal leaves it uncertain by 5 to 20 meV per atom."], "structure": {"cell": {"a": 5.971, "c": 4.773}, "sites": [["Mn", "6h", 0.8367, 0.6734, 0.25], ["Sn", "2c", "1/3", "2/3", 0.25]], "relaxed_in": "PBE0", "starting_structure": "a measured one from the Crystallography Open Database", "before_relaxation": {"space_group": "P6_3/mmc", "cell": {"a": 5.67, "c": 4.53}, "sites": [["Mn", "6h", 0.833, 0.666, 0.25], ["Sn", "2c", "1/3", "2/3", 0.25]]}}, "values": {"volume_Å3_per_atom": 18.42, "density_g_per_cm3": 6.39, "formation_energy_eV_per_atom": -0.054, "band_gap_eV": 0.0, "magnetic_order": "antiferromagnetic", "net_spin_moment_μB_per_formula_unit": 0.0, "largest_atomic_spin_moment_μB": 4.38}, "measured": ["Measured at an unlisted temperature: a = 5.670 Å and c = 4.530 Å (Transactions of the Metallurgical Society of AIME 242, 1661, 1968; COD 1522909). The relaxed volume is 16.9% larger. In the measured cell, the relaxed fractional coordinates put every atom within 0.04 Å of its measured place."], "notes_on_the_results": {"notes": ["Relaxed Mn₃Sn: space group P6_3/mmc, 8 atoms in the primitive cell, 18.42 Å³ per atom, 6.39 g/cm³", "Neighbours: Mn has 8 Mn (4 at 2.92, 2 at 2.93 and 2 at 3.05 Å) and 4 Sn (2 at 2.96 and 2 at 2.99 Å) [anticuboctahedron]. Sn has 12 Mn (6 at 2.96 and 6 at 2.99 Å) [anticuboctahedron].", "DFT ends in this structure both from the starting structure and from a learned potential's guess. Those two relaxations were in r²SCAN, from whose result PBE0 went on.", "Formation energy: −0.054 eV per atom, from antiferromagnetic δ-Mn (space group Im-3m, not its usual form) and grey Sn (space group Fd-3m).", "Magnetism: undecided, since the lowest states are too close to rank with confidence. One has a net moment of 3.9 μB per formula unit, and the results here are for another, which is antiferromagnetic, with no net moment. That doubt is from r²SCAN's search. Spins are opposed in 2/3 of the Mn–Mn pairs at 2.92 Å and in none at 3.05 Å. The moments within atomic spheres, whose radii are about 0.4 of each atom's shortest bond and so grow with it, are Mn ±4.38 and ±4.29 μB. r²SCAN searched the magnetic orders from 13 collinear starts, and its best with opposed spins was then relaxed in PBE0, as were parallel spins. In PBE0 it lies 52 meV per Mn below them, give or take 27 on these k-meshes. In r²SCAN itself, the best order with opposed spins lies 32 meV per Mn below parallel spins.", "This order strains the crystal by up to 0.8% and shifts atoms by up to 0.08 Å, which is averaged out in the structure above.", "r²SCAN had relaxed the crystal to 16.61 Å³ per atom.", "Band gap (PBE0): none, so it is a metal."]}, "run_times": {"this_calculation": ["r²SCAN single point, 13 runs (spin-polarised): from 23 s (8 atoms, 6×6×6 k-mesh) to 3.3 min (8 atoms, 150 k-points) on 4 vCPUs, summing to 18 min.", "r²SCAN single point, 12 runs (spin-polarised): from 16 s (16 atoms, 144 k-points, light settings) to 1.8 min (8 atoms, 1,100 k-points) on 16 vCPUs, summing to 8.4 min.", "r²SCAN relaxation, 5 runs (spin-polarised): from 29 s (8 atoms, 392 k-points, 4 steps) to 4.1 min (16 atoms, 150 k-points, 6 steps) on 16 vCPUs, summing to 9.1 min.", "r²SCAN relaxation (8 atoms, 150 k-points, spin-polarised, 4 steps): 1.7 min on 4 vCPUs (Intel Xeon).", "PBE0 single point, 2 runs (16 atoms, 108 k-points, spin-polarised): 12 to 13 min each on 32 vCPUs.", "PBE0 single point, 2 runs (8 atoms, 6×6×6 k-mesh, spin-polarised): 3.3 to 13 min each on 16 vCPUs (Intel Xeon).", "PBE0 relaxation (16 atoms, 108 k-points, spin-polarised, 6 steps): 36 min on 32 vCPUs (AMD EPYC).", "PBE0 relaxation (8 atoms, 6×6×6 k-mesh, spin-polarised, 5 steps): 23 min on 16 vCPUs (AMD EPYC).", "Together these used 49 vCPU-hours."]}}